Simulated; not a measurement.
{"formula": "NdGdCu2O2S2", "space_group": "P4mm", "property": "effective masses", "method": {"name": "r²SCAN without spin–orbit coupling or phonons, as the bare bands' conductivity masses, averaged over each edge's carriers at 300 K", "program": "Our DFT code and BoltzTraP2 26.3.1", "known_error": "We have no test on magnets, whose masses depend strongly on the functional."}, "notes": ["A carrier's mass is the harmonic mean over directions.", "The distance to the next band is the least at one k-point, among the states within 0.1 eV of the edge.", "Spin–orbit coupling on its heavy atoms can change the masses markedly.", "Real 4f levels, which are left out, can lie within the gap, and then take the place of a band edge.", "The moments are held in their order, which a real crystal may have lost at 300 K. Another order, even of nearly the same energy, can halve or double a heavy mass.", "The remaining notes are on the crystal's structure and ground state.", "Nd is calculated as trivalent, with its 4f electrons held in the core, so their moment and levels are left out. Its PAW file is pslibrary's, regenerated with an added f projector that was set by agreement with VASP.", "The gap in r²SCAN is usually too narrow, but the 4f levels that are left out, above all Pr's and Tb's, can really lie inside a wide gap, and make the real one narrower still.", "r²SCAN can choose the wrong magnetic order, or give one to a crystal that really has none."], "values": {"electron_mass_mₑ": 0.41, "electron_masses_by_direction_mₑ": {"in the ab plane": 0.36, "along c": 0.6}, "electron_density_of_states_mass_mₑ": 0.4, "effective_density_of_conduction_states_at_300_K_per_cm3": 6.3e+18, "distance_to_the_next_conduction_band_of_its_spin_eV": 0.33, "hole_mass_mₑ": 1.3, "hole_masses_by_direction_mₑ": {"in the ab plane": 0.93, "along c": 4.6}, "hole_density_of_states_mass_mₑ": 2.7, "effective_density_of_valence_states_at_300_K_per_cm3": 1.1e+20, "distance_to_the_next_valence_band_of_its_spin_eV": 0.0}, "structure": {"cell": {"a": 3.886, "c": 8.416}, "sites": [["Nd", "1a", 0, 0, 0], ["Gd", "1b", 0.5, 0.5, 0.2866], ["Cu", "2c", 0.5, 0, 0.6418], ["O", "2c", 0.5, 0, 0.1505], ["S", "1a", 0, 0, 0.4781], ["S", "1b", 0.5, 0.5, 0.8123]], "relaxed_in": "r²SCAN", "starting_structure": "a calculated one from the Open Quantum Materials Database"}, "ground_state": {"method": "r²SCAN", "program": "our DFT code", "energy_above_hull_meV_per_atom": 14, "magnetic_order_without_the_4f_moments_of_Nd": "antiferromagnetic"}, "notes_on_the_results": {"notes": ["Two bands of one spin meet at the valence top, to within 5 meV.", "The magnetic cell is twice as large as the crystal's primitive cell. That folds the bands, so the next band can be the same one, brought from another wavevector."]}, "run_times": {"this_property": ["Our DFT code, r²SCAN single point with band energies, 6 runs (16 atoms, 150 k-points, spin-polarised): from 34 s (bands at 30 k-points) to 2.1 min (bands at 320 k-points) on 16 vCPUs (Intel Xeon), summing to 8.4 min.", "Our DFT code, r²SCAN single point with band energies (16 atoms, 150 k-points, bands at 1 k-point, spin-polarised): 41 s on 4 vCPUs (Intel Xeon).", "BoltzTraP2, band interpolation and Boltzmann transport (16 atoms, 12 bands, 420 irreducible k-points): 11 s on 4 vCPUs (Intel Xeon).", "Together these used 2.3 vCPU-hours."]}}